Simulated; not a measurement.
{"formula": "ScS", "space_group": "P6_3/mmc", "property": "band gap", "method": {"name": "HSE06, without phonons or spin–orbit coupling", "program": "dft", "known_error": "In our tests HSE06 closed several narrow gaps, of up to 0.3 eV, and an optical one of 0.75 eV. A zero can also be false where the real crystal has a lower symmetry."}, "notes": ["The calculation keeps the crystal's symmetry, so it could miss a gap that needs orbitals or charges to order, or atoms to pair."], "caution": "The crystal's structure or ground state is in some doubt; see the notes after the results.", "values": {"band_gap_eV": 0.0}, "measured": ["Measured on ScS (Fm-3m): band gap 0 eV (a metal, no gap).", "Measured on ScS (Fm-3m): band gap 0 eV (metallic, no gap)."], "structure": {"cell": {"a": 3.585, "c": 6.422}, "sites": [["Sc", "2c", "1/3", "2/3", 0.25], ["S", "2a", 0, 0, 0]], "relaxed_in": "r²SCAN", "starting_structure": "a calculated one from the Open Quantum Materials Database"}, "ground_state": {"method": "r²SCAN", "program": "dft", "energy_above_hull_meV_per_atom": 100, "band_gap_eV": 0.0, "magnetic_order": "none"}, "notes_on_the_results": {"notes": ["The remaining notes are on the crystal's structure and ground state.", "The crystal lies 100 meV per atom above another structure of this formula, one built by analogy with a form of ScTe, in space group P6_3/mmc too but with its atoms arranged differently.", "Another structure of this formula, one from the Materials Project in space group Fm-3m, lies 85 meV per atom below the crystal."]}, "run_times": {"this_property": ["HSE06 single point with band energies (4 atoms, 320 k-points, bands at 8 k-points): 12 s on 16 vCPUs (AMD EPYC)."]}}